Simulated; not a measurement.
{"subject": "Diffusion of one Nb adatom on Au(100)", "series": ["Adatoms on Au(100), in which the adatom changes", "Nb adatoms on metals' fcc (100) faces, in which the substrate's metal changes"], "substrate": "The cell has Au₈₀ and one adatom, in 11.60 × 11.60 Å at 90°, and is 23.7 Å high. It was cut from the fcc crystal (a = 4.101 Å in r²SCAN+rVV10), with close-packed rows along x, and its lowest 32 atoms are held. The clean slab was relaxed in each semilocal method, also from one random shake, which found nothing lower by over 0.02 eV. No other reconstruction was tried, whatever the real face does.", "method": {"r²SCAN+rVV10": "Plane-wave PAW in the DFT code, with a cutoff of 450 eV (the middle of a smooth one), 3 × 3 k-points centred on Γ, Gaussian smearing of 0.15 eV extrapolated to zero, and a dipole correction. Spin is collinear, with a free moment. Each site and saddle is converged to 0.03 eV/Å on DFT's own forces, and each saddle's DFT curvature along its path is negative or nearly zero, unless a doubt says otherwise. Forces had an SCF tolerance of 1e-6 eV an atom, which is looser than the default. Each energy had the default, and the program's search for lower electronic states.", "PBEsol": "Converged in the same way at its own lattice constant (-0.4%), with a cutoff of 420 eV. Its points began at r²SCAN+rVV10's, and it had no search of its own for other sites or paths.", "RPBE": "Converged in the same way at its own lattice constant (+2.4%), with a cutoff of 420 eV. Its points began at r²SCAN+rVV10's, and it had no search of its own for other sites or paths.", "search": "The learned potential PET-MAD-S v1.6.0 and then PET-OMAD-S v1.0.0, corrected to this case's 6 r²SCAN+rVV10 points, proposed the structures. From 5 unlike places it found 0 sites and traced 0 paths between sites. Exchange with the surface's atoms isn't covered. Every energy here is DFT's, but which sites a saddle joins, and the stability of each point in other directions, rest on that corrected potential.", "left_out": "The energies have no zero-point or thermal part, and no spin–orbit coupling. The cell is neutral, and the surface has no defects but those named."}, "known_errors": ["Against 87 measured barriers on flat faces, mostly of metals, r²SCAN+rVV10's median error is 26% (0.08 eV), more often too high than too low, which misses our mark of 20%. Between cases that share an adatom or a substrate and differ by over 0.1 eV, it has the right order in 169 of 186 pairs, with a mean error of 47% of the mean difference. The measurements have errors too, and those of different laboratories sometimes differ severalfold. On the 67 that all three have, the median errors are 25% in r²SCAN+rVV10, 26% in PBEsol and 19% in RPBE.", "Against 26 measured adsorption energies of metal atoms, nearly all on metals, r²SCAN+rVV10's median error is 26% (0.53 eV; always guessing the measured median gives 15%), and it binds too strongly in 21. That misses our mark of 10%.", "A harder search from other starts, begun on another potential, was made for 24 random cases of this sort. It changed none of 31 barriers by over 0.03 eV, and 2 more had a value in only one of the searches. Rearranged structures are only met by chance, and it met one over 0.1 eV below the usual search's lowest in 1 of those cases. In one its lowest site was 1.6 eV (20%) higher.", "In 15 random cases on flat metals, two more layers with a finer k-mesh and more vacuum changed barriers by a mean of 0.01 eV (2% of their mean size) and at most 0.03 eV, and adsorption energies by a mean of 0.04 eV (1% or less of their mean size) and at most 0.14 eV. In 1 case the larger cell gave no barrier. In one more the two cells' lowest sites were unlike structures, 2.8 eV apart.", "In 11 random cases on flat metals, a wider cell changed barriers by a mean of 0.01 eV (3% of their mean size) and at most 0.07 eV, and adsorption energies by a mean of 0.04 eV (1% of their mean size) and at most 0.11 eV. In one more the two cells' lowest sites were unlike structures, 1.1 eV apart."], "meanings": "An adsorption energy is from the clean slab and the free atom, and is negative where the atom binds. A barrier for hopping is the highest saddle on the lowest route that was found from the adatom's lowest site to a copy of it, less that site's energy. A structure counts as rearranged, and not as a site, if an atom of the slab has left its place, or if the adatom lies over 2 Å below where it would touch the slab from above (by covalent radii).", "energies_eV": {"adsorption energy in the rearranged structure": {"r²SCAN+rVV10": -5.625, "PBEsol": -6.552, "RPBE": -5.37}}, "not_found": ["r²SCAN+rVV10 has no barrier for hopping in the easiest direction, as the starts that were followed sank or reacted on the learned potential. That is no proof that DFT has no site on the surface."], "agreement_between_methods": ["They agree on the sign of each energy that more than one of them gives."], "sites_and_saddles_in_r²SCAN+rVV10": {"rearranged structure": {"nearest_neighbours_A": "1 Au at 2.63, 2 Au at 2.77, 1 Au at 2.80, 2 Au at 2.83, 1 Au at 2.85, 2 Au at 3.01", "height_over_the_clean_slab's_outermost_atom_A": -0.06, "most_displaced_atom_of_the_slab": "Au, by 2.57 Å, with its neighbours 1 Nb at 2.63, 2 Au at 2.73, 1 Au at 2.78 Å", "adatom's_Bader_charge_e": 1.52, "adatom's_Hirshfeld_moment_muB": 0.96, "cell's_moment_muB": 1.45, "change_in_the_work_function_eV": -0.12, "atoms_around_the_adatom_A": "Nb 0.00 0.00 0.00; Au 1.40 1.40 1.73; Au -2.77 0.03 0.10; Au 0.03 -2.77 0.10; Au 1.46 1.46 -1.89; Au -1.40 1.47 -1.97; Au 1.47 -1.40 -1.97; Au -1.42 -1.42 -2.02; Au -0.15 3.00 0.15; Au 3.00 -0.15 0.15; Au -2.84 -2.85 0.07; Au 0.03 0.03 -4.05; Au -2.95 2.91 0.09; Au 2.91 -2.95 0.09"}}, "clean_surface": {"work_function_eV": {"r²SCAN+rVV10": 5.12, "PBEsol": 5.16, "RPBE": 4.89}, "top_layer's_d_band_centre_from_the_Fermi_level_eV": {"r²SCAN+rVV10": {"Au": -3.55}}}, "free_atom": {"moment_muB": {"r²SCAN+rVV10": 5.0, "PBEsol": 5.0, "RPBE": 5.0}, "has_fractional_occupations_in": ["PBEsol"]}, "run_times": ["r²SCAN+rVV10 relaxation of a bulk metal in the DFT code (1 atoms): 8 s on 8 vCPUs (AMD EPYC).", "r²SCAN+rVV10 relaxation of a clean slab (80 atoms): 464 s on 16 vCPUs (AMD EPYC).", "search for sites and paths on the learned potential PET-MAD-S v1.6.0 (81 atoms): 159 s on 8 vCPUs (AMD EPYC).", "r²SCAN+rVV10 single points that steer the search in the DFT code, 2 runs (81 atoms): 10 to 24 s each on one H100.", "search for sites and paths on the learned potential PET-OMAD-S v1.0.0, corrected to the DFT points so far, 3 runs (81 atoms): 26 to 77 s each on 8 vCPUs (AMD EPYC, Intel Xeon).", "r²SCAN+rVV10 points that settle a minimum, and its search for lower states, in the DFT code (81 atoms): 94 s on one H100.", "r²SCAN+rVV10 single point of a clean slab, with the search for lower states, in the DFT code (80 atoms): 709 s on 16 vCPUs (Intel Xeon).", "r²SCAN+rVV10 states of a free atom in the DFT code (1 atoms): 89 s on 8 vCPUs (AMD EPYC).", "PBEsol relaxation of a bulk metal in the DFT code (1 atoms): 7 s on 8 vCPUs (AMD EPYC).", "PBEsol relaxation of a clean slab, 2 runs (80 atoms): 29 to 380 s each on 16 vCPUs (AMD EPYC, Intel Xeon).", "PBEsol single point of a clean slab, with the search for lower states, in the DFT code (80 atoms): 315 s on 16 vCPUs (Intel Xeon).", "PBEsol states of a free atom in the DFT code (1 atoms): 28 s on 8 vCPUs (AMD EPYC).", "PBEsol points that settle a minimum, and its search for lower states, in the DFT code (81 atoms): 56 s on one H100.", "RPBE relaxation of a bulk metal in the DFT code (1 atoms): 7 s on 8 vCPUs (AMD EPYC).", "RPBE relaxation of a clean slab, 2 runs (80 atoms): 28 to 1,158 s each on 16 vCPUs (AMD EPYC, Intel Xeon).", "RPBE single point of a clean slab, with the search for lower states, in the DFT code (80 atoms): 595 s on 16 vCPUs (Intel Xeon).", "RPBE states of a free atom in the DFT code (1 atoms): 17 s on 8 vCPUs (AMD EPYC).", "RPBE points that settle a minimum, and its search for lower states, in the DFT code (81 atoms): 56 s on one H100."]}